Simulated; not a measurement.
{"formula": "RbBe2(BO3)F2", "space_group": "R32", "property": "Bader charges", "method": {"name": "r²SCAN, with Bader's analysis of the density", "program": "our DFT code", "known_error": "In our tests on over 100 crystals, our DFT code's and VASP's mean charges of an element differed by 0.01 e in the median, and by about 0.3 e at most, in perchlorates, where our DFT code's match a calculation with all the electrons."}, "notes": ["A Bader charge is not an oxidation state: in a salt it's usually smaller, and in an alloy it also counts how the atoms share the space.", "Our own script averages the atoms' charges, and gives any maximum of the density on a bond between two like atoms of a non-metal or metalloid to those atoms.", "The remaining notes are on the crystal's structure and ground state.", "The gap in r²SCAN is typically 20 to 30% too narrow, by our tests."], "structure": {"cell": {"a": 4.442, "c": 19.744}, "sites": [["Rb", "3a", 0, 0, 0], ["Be", "6c", 0, 0, 0.1952], ["B", "3b", 0, 0, 0.5], ["O", "9e", 0.3087, 0, 0.5], ["F", "6c", 0, 0, 0.2725]], "relaxed_in": "r²SCAN", "starting_structure": "a measured one from the Crystallography Open Database"}, "values": {"mean_charges_e": {"Rb": 0.92, "Be": 1.77, "B": 2.42, "O": -1.69, "F": -0.9}, "mean_basin_volumes_Å3": {"Rb": 26.2, "Be": 1.3, "B": 1.7, "O": 15.3, "F": 17.1}}, "ground_state": {"method": "r²SCAN", "program": "our DFT code", "energy_above_hull_meV_per_atom": 0, "magnetic_order": "none"}, "run_times": {"this_property": ["Our DFT code, r²SCAN single point with Bader charges (9 atoms, 392 k-points): 8 s on 4 vCPUs (AMD EPYC)."]}}